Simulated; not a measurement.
{"formula": "C8H2O3Br2", "space_group": "P-1", "property": "orbital make-up of the electronic states", "method": {"name": "r²SCAN+rVV10, with Löwdin's projections of the states", "program": "our DFT code", "known_error": "In our tests on 61 crystals, our DFT code and VASP agreed within 0.05 eV on a centre and 1 point on a share nine times in ten, but another choice of orbitals often changes a share by 10 to 60% of itself, and typically moves a centre by 0.1 eV, or by 0.3 for an early metal's d and 0.7 for a metal's p."}, "notes": ["Our DFT code projects the states on free atoms' orbitals, made orthogonal by Löwdin's method, and our own script averages over energy, so counts and shares are approximate.", "A shell's centre is the mean energy of the middle 80% of its filled states, over all its element's atoms, and its marks are the means around their 10% and 90% points. Its count includes its share of the bonds, so a formally empty shell has one too.", "What a shell has below the lowest energy that is counted, as in the 2s bands of N, O and F, is left out, so its count can be short.", "Energies are from the valence-band top, and states are counted down to −12 eV. A shell may have gaps between its marks, so its centre is a mean and needn't be a level. Weight in a distant band can pull a mark far out, and the centre too.", "The shares of the highest filled and the lowest empty state are means over any states that are degenerate with them. Those within 0.3 eV can differ, since a flatter band nearby can outweigh that state.", "The rest of the states lies in shells that aren't named, such as most elements' outer s, or in no orbital, as between the atoms.", "These states are calculated without spin–orbit coupling, which would split Br 4p.", "The remaining notes are on the crystal's structure and ground state.", "In a crystal of molecules, the gap in r²SCAN+rVV10 was typically 35 to 45% narrower than by G₀W₀ in our tests."], "structure": {"cell": {"a": 7.236, "b": 7.438, "c": 8.335, "alpha": 104.99, "beta": 109.04, "gamma": 92.84}, "sites": [["C", "2i", -0.0006, 0.1615, 0.2888], ["C", "2i", 0.0303, 0.7042, 0.4221], ["C", "2i", 0.0788, 0.2123, 0.4736], ["C", "2i", 0.1897, 0.8015, 0.7855], ["C", "2i", 0.2196, 0.6643, 0.4998], ["C", "2i", 0.2961, 0.7154, 0.6829], ["C", "2i", 0.3134, 0.8384, 0.9725], ["C", "2i", 0.4887, 0.6963, 0.804], ["H", "2i", 0.0836, 0.0963, 0.2092], ["H", "2i", 0.301, 0.5959, 0.4188], ["O", "2i", 0.2859, 0.9117, 0.1071], ["O", "2i", 0.3717, 0.3678, 0.222], ["O", "2i", 0.4914, 0.7726, 0.9768], ["Br", "2i", 0.0744, 0.3533, 0.8265], ["Br", "2i", 0.3367, 0.166, 0.5799]], "relaxed_in": "r²SCAN+rVV10", "starting_structure": "a measured one from the Crystallography Open Database"}, "values": {"filled_shells": {"C 2p": {"electrons_per_atom": 2.5, "centre_eV": -5.28, "lower_mark_eV": -10.0, "upper_mark_eV": -1.2}, "H 1s": {"electrons_per_atom": 0.7, "centre_eV": -5.91, "lower_mark_eV": -9.9, "upper_mark_eV": -3.3}, "O 2p": {"electrons_per_atom": 4.5, "centre_eV": -4.04, "lower_mark_eV": -8.5, "upper_mark_eV": -1.1}, "Br 4p": {"electrons_per_atom": 5.0, "centre_eV": -1.95, "lower_mark_eV": -5.2, "upper_mark_eV": -0.4}}, "shares_within_0.3_eV_of_the_valence_band_top_percent": {"Br 4p": 54, "C 2p": 41, "O 2p": 3, "the rest": 1}, "shares_within_0.3_eV_of_the_conduction_band_bottom_percent": {"C 2p": 69, "O 2p": 25, "Br 4p": 3, "the rest": 3}, "shares_of_the_highest_filled_state_percent": {"Br 4p": 53, "C 2p": 42, "O 2p": 4, "the rest": 1}, "shares_of_the_lowest_empty_state_percent": {"C 2p": 69, "O 2p": 26, "Br 4p": 3, "the rest": 2}}, "ground_state": {"method": "r²SCAN+rVV10", "program": "our DFT code", "energy_above_hull_meV_per_atom": 235, "magnetic_order": "none"}, "notes_on_the_results": {"notes": ["The remaining notes are on the crystal's structure and ground state.", "Its volume ends 6% smaller than in the measured structure from which it began. The calculation leaves out thermal and zero-point expansion."]}, "run_times": {"this_property": ["Our DFT code, r²SCAN+rVV10 single point with density of states (30 atoms, 4×4×4 k-mesh, 8×8×8 k-mesh for the density of states): 66 s on 16 vCPUs (AMD EPYC)."]}}